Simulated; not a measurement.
{"formula": "CsGdP4O12", "space_group": "P2_1/c", "property": "refractive index and optical absorption", "method": {"name": "r²SCAN by independent particles, moved to HSE06's gap, without excitons, local fields, phonons or spin–orbit coupling", "program": "dft", "known_error": "We have no test on magnets, and in our tests on 54 other crystals with direct gaps over 1.2 eV, it missed the refractive index measured below the gap by 3% on average."}, "notes": ["In a magnet one shift for all transitions is crude, and those within an ion's own shell, which colour many such crystals, are missing. r²SCAN misplaces the f levels of Gd, so the transitions from or to them are unreliable.", "The onsets share the error of HSE06's gap. In our tests on 19 crystals other than halides to which it gave over 6 eV, HSE06 missed the measured gap, mostly an edge of absorption, by 0.65 eV on average, and was usually too narrow.", "Coordinates of k are in the reciprocal axes of the conventional cell.", "The remaining notes are on the crystal's structure and ground state.", "The gap in r²SCAN is typically 20 to 30% too narrow, by our tests.", "r²SCAN can choose the wrong magnetic order, or give one to a crystal that really has none."], "caution": "The crystal's structure or ground state is in some doubt; see the notes after the results.", "structure": {"cell": {"a": 10.361, "b": 8.957, "c": 12.936, "beta": 123.73}, "sites": [["Cs", "4e", 0.222, 0.0635, 0.0407], ["Gd", "4e", 0.3167, 0.7266, 0.8189], ["P", "4e", 0.0311, 0.0279, 0.2862], ["P", "4e", 0.1994, 0.6071, 0.0266], ["P", "4e", 0.3273, 0.174, 0.3676], ["P", "4e", 0.3876, 0.0926, 0.7422], ["O", "4e", 0.0426, 0.5434, 0.9055], ["O", "4e", 0.0775, 0.583, 0.7263], ["O", "4e", 0.125, 0.5963, 0.2937], ["O", "4e", 0.1599, 0.1581, 0.3478], ["O", "4e", 0.1618, 0.7095, 0.0971], ["O", "4e", 0.2678, 0.0485, 0.5998], ["O", "4e", 0.2797, 0.207, 0.7582], ["O", "4e", 0.2985, 0.665, 0.9856], ["O", "4e", 0.3721, 0.0324, 0.3355], ["O", "4e", 0.4232, 0.5396, 0.3235], ["O", "4e", 0.4305, 0.2454, 0.4909], ["O", "4e", 0.4816, 0.6778, 0.7455]], "relaxed_in": "r²SCAN", "starting_structure": "a measured one from the Crystallography Open Database"}, "values": {"refractive_index_at_long_wavelengths": 1.6, "electronic_permittivity": 2.56, "refractive_index_at_589_nm": 1.61, "birefringence_at_long_wavelengths": 0.007, "birefringence_at_589_nm": 0.008, "abbe_number": 92, "onset_of_direct_absorption_at_1_per_μm_eV": 7.58, "onset_above_band_gap_eV": 0.01, "onset_of_direct_absorption_at_10_per_μm_eV": 9.42, "direct_absorption_at_589_nm_per_μm": 0, "efficiency_of_an_ideal_solar_cell_0.5_μm_thick_by_direct_absorption_percent": 0.0}, "ground_state": {"method": "r²SCAN", "program": "dft", "energy_above_hull_meV_per_atom": 0, "magnetic_order": "ferromagnetic", "kind_of_order_is_decided_in_this_method": false}, "notes_on_the_results": {"notes": ["Every transition is moved up by 2.24 eV, which makes the least direct gap 7.57 eV, as in HSE06. That is also its band gap.", "The transition across r²SCAN's least direct gap, at a point near k = (0.16, 0.01, 0.28), is allowed: its Kane energy 2|p|²/m is 1.25 eV, as a mean over polarisations. Several states lie at each end, and the Kane energy is summed over those at one end.", "Some polarisation reaches 1 per μm at 7.57 eV, and at 7.67 eV all of them do, a spread of 0.10 eV. The first polarisation lies at 22° from c and the last at 59° from c, 81° apart.", "Up to 15 eV, the mean ε₂, smoothed by 0.1 eV, has a peak of 3.2 at 12.2 eV.", "The remaining notes are on the crystal's structure and ground state.", "The magnetic order is undecided, since the lowest states are too close to rank with confidence."]}, "run_times": {"this_property": ["HSE06 single point with band energies (72 atoms, 6 k-points, bands at 8 k-points, spin-polarised): 2.8 min on 32 vCPUs (Intel Xeon).", "r²SCAN single point with independent-particle optics (72 atoms, 48 k-points, 513 bands, k·p interpolation between the k-points, spin-polarised): 6.1 min on 16 vCPUs (Intel Xeon).", "r²SCAN single point with independent-particle optics (72 atoms, 48 k-points, 1 k-point for the optics, 182 empty bands, spin-polarised): 9.8 min on 16 vCPUs (Intel Xeon).", "Together these used 5.7 vCPU-hours."]}}